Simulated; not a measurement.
{"formula": "HgZnSe2", "space_group": "Pna2_1", "property": "dielectric response", "method": {"name": "r²SCAN perturbation theory for the field, and r²SCAN+rVV10 finite displacements for the vibrations, at 0 K", "program": "dft", "known_error": "In our tests against measurements, in r²SCAN, electronic permittivities of main-group and closed-shell compounds were typically 4% too high (65 crystals), and static ones under 20 were 4% off (85, mostly measured at room temperature)."}, "notes": ["In our tests on crystals that have gaps under 1.5 eV and no Pb or Bi, the electronic permittivity was up to 40% off.", "The indices and the reflectance, at normal incidence, hold well below the gap and above the vibrations, and the polarisability is by Clausius and Mossotti's relation. A single permittivity is a mean over directions, and the single index and the reflectance follow from the mean electronic permittivity. The principal indices are listed lowest first, and the birefringence is their spread.", "Tensors have x along a and y in the plane of a and b, and a Born tensor is that of the atom at its site's listed position, with a row for each direction of the field. An element's sites are numbered in the structure's order.", "The listed frequencies are harmonic, at Γ and transverse, with each degenerate set given once. Stability away from Γ wasn't calculated.", "The static permittivity is for a cell that keeps its shape, so it leaves out any part from a piezoelectric strain.", "The values leave out spin–orbit coupling.", "The remaining notes are on the crystal's structure and ground state.", "Without spin–orbit coupling, a narrow gap in r²SCAN+rVV10 of a compound of Sb, Te, Hg or Tl can be too wide as well as too narrow."], "caution": "Some of these results are doubtful; see the notes after them.", "structure": {"cell": {"a": 7.162, "b": 8.323, "c": 6.83}, "sites": [["Hg", "4a", 0.0875, 0.1241, 0], ["Zn", "4a", 0.0788, 0.6255, 0.0027], ["Se", "4a", 0.0678, 0.6113, 0.6452], ["Se", "4a", 0.0963, 0.1387, 0.6113]], "relaxed_in": "r²SCAN+rVV10", "starting_structure": "a calculated one from the Alexandria database"}, "values": {"static_permittivity": 14.5, "electronic_permittivity": 8.5, "ionic_permittivity": 5.98, "refractive_index": 2.92, "principal_refractive_indices": [2.885, 2.925, 2.937], "birefringence": 0.052, "reflectance_below_the_gap": 0.239, "electronic_polarisability_Å3_per_formula_unit": 17.4, "static_permittivity_tensor": [[14.3, 0, 0], [0, 13.9, 0], [0, 0, 15.2]], "electronic_permittivity_tensor": [[8.33, 0, 0], [0, 8.63, 0], [0, 0, 8.55]], "born_charges_e": [{"site": "Hg", "mean": 2.68, "tensor": [[2.6, -0.16, 0.09], [0.14, 2.66, 0.15], [-0.09, -0.17, 2.78]]}, {"site": "Zn", "mean": 2.1, "tensor": [[2.07, 0.16, -0.09], [-0.14, 2.04, -0.19], [0.08, 0.18, 2.19]]}, {"site": "Se1", "mean": -2.41, "tensor": [[-2.29, -0.04, 0.01], [-0.01, -2.36, -0.02], [-0.04, -0.05, -2.57]]}, {"site": "Se2", "mean": -2.38, "tensor": [[-2.39, 0.09, 0], [-0.01, -2.34, 0.03], [0.01, 0.03, -2.4]]}], "infrared_active_frequencies_cm-1": [24, 25, 26, 35, 42, 43, 50, 55, 66, 66, 105, 126, 129, 135, 140, 153, 156, 158, 161, 164, 169, 172, 184, 187, 192, 200, 205, 209, 212, 215, 219, 220, 221], "permittivity_that_each_adds": [0.03, 0.13, 0.22, 0.14, 0.01, 0.04, 0.55, 0.41, 0.15, 0.35, 0.05, 0.4, 0.23, 0.04, 0.01, 0.03, 0.5, 0.35, 0.68, 0.02, 0.33, 0.0, 0.06, 0.07, 0.3, 0.37, 0.01, 0.0, 0.01, 0.0, 0.06, 0.25, 0.17], "other_optical_frequencies_cm-1": [24, 35, 43, 68, 106, 130, 157, 169, 177, 205, 211, 220], "highest_polar_longitudinal_frequency_cm-1": 234}, "ground_state": {"method": "r²SCAN+rVV10", "program": "dft", "energy_above_hull_meV_per_atom": 20, "magnetic_order": "none"}, "notes_on_the_results": {"notes": ["The least direct gap is only 0.52 eV in r²SCAN, whose gaps are usually too narrow, so the electronic permittivity and the figures that follow from it may be too large. In our tests r²SCAN's ε∞ was 7% above measurement in GaAs, but 29% in Cu₂O, whose band edge has d states.", "Of the 5.98 that the ions add to the mean permittivity, 0.68 comes from the vibration at 161 cm⁻¹ (kinetic energy 75% Se, 13% Hg and 12% Zn), 0.55 from that at 50 cm⁻¹ (39% Zn, 31% Hg and 30% Se) and 0.50 from that at 156 cm⁻¹ (76% Se and 15% Hg). The lowest vibration that adds 0.1 or more is at 25 cm⁻¹ (71% Hg and 22% Se), and adds 0.13. The polar vibrations' mean frequency, weighted by what each adds and taken over inverse squares, is 67 cm⁻¹.", "The lowest optical vibration's kinetic energy is 80% Hg and 18% Se, and the highest one's 63% Se and 37% Zn."]}, "run_times": {"this_property": ["r²SCAN+rVV10 finite-difference Γ-point phonons with their ground state (16 atoms, 96 k-points): 7.8 min on 16 vCPUs (AMD EPYC).", "r²SCAN DFPT permittivity and Born charges with their ground state (16 atoms, 96 k-points, further k-points of its own for the field's response): 4.8 min on 16 vCPUs (Intel Xeon).", "Together these used 3.4 vCPU-hours."]}}